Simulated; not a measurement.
{"formula": "Y3PdPt2In3", "space_group": "P-62m", "property": "electric field gradients and quadrupole couplings", "method": {"name": "r²SCAN", "program": "our DFT code", "known_error": "These runs use's own PAW data, which differ from the ground state's."}, "notes": ["The gradients are for atoms at rest. Vzz is the tensor's principal value of largest size. A coupling is the size of eQVzz/h, for the isotope's tabulated quadrupole moment Q (Stone, IAEA, INDC(NDS)-0833, 2021).", "Spin–orbit coupling is left out, which can move the gradients at and beside Pt and In. In our tests it moved some heavy elements' by next to nothing, and Bi's in Bi₂Se₃ by over half.", "We haven't compared a gradient at Pt with measurement, so the known error doesn't cover it."], "caution": "Some of these results are doubtful; see the notes after them.", "structure": {"cell": {"a": 7.677, "c": 3.817}, "sites": [["Y", "3f", 0.4107, 0, 0], ["Pd", "1a", 0, 0, 0], ["Pt", "2d", "1/3", "2/3", 0.5], ["In", "3g", 0.7422, 0, 0.5]], "relaxed_in": "r²SCAN", "starting_structure": "a calculated one from the Open Quantum Materials Database"}, "values": {"sites": {"Y": {"Vzz_1e21_V_per_m2": 4.21, "asymmetry": 0.26}, "Pd": {"Vzz_1e21_V_per_m2": 4.96, "asymmetry": 0.0, "isotope": "105Pd", "quadrupole_coupling_size_MHz": 79.2, "highest_NQR_line_MHz": 23.8}, "Pt": {"Vzz_1e21_V_per_m2": 40.8, "asymmetry": 0.0, "Vzz_axis": "along c"}, "In": {"Vzz_1e21_V_per_m2": -5.21, "asymmetry": 0.51, "isotope": "115In", "quadrupole_coupling_size_MHz": 97.3, "highest_NQR_line_MHz": 15.9}}}, "ground_state": {"method": "r²SCAN", "program": "our DFT code", "energy_above_hull_meV_per_atom": 0, "magnetic_order": "none"}, "notes_on_the_results": {"notes": ["By Löwdin's projections in our DFT code, Pt's d orbitals hold 9.04 electrons, and dxy + dx²−y² − (dxz + dyz)/2 − dz² is −0.01, with z along the axis of Vzz. These counts move charge from anions to cations, so they compare only between sites with like neighbours, and to about 0.03 electron. A positive imbalance makes Vzz more positive, but uneven p orbitals, which aren't counted, often outweigh it.", "The gradient at Pd and Pt is what is left of large parts that cancel. In our repeats of gradients over 0.3 × 10²¹ V/m² that passed our other checks, our DFT code's and VASP's sizes differed by over a quarter at 3 of 36 sites of Pd.", "At Y, Pd and In, a coarser mesh of k-points may change the gradient by up to a quarter, or by 0.04 × 10²¹ V/m² where it is small."]}, "run_times": {"this_property": ["Our DFT code, r²SCAN single point with electric field gradients (9 atoms, 2,541 k-points): 75 s on 4 vCPUs (Intel Xeon).", "Our DFT code, r²SCAN single point with electric field gradients on a coarser k-mesh as a check (9 atoms, 1,377 k-points): 1.7 min on 4 vCPUs (Intel Xeon).", "Our DFT code, r²SCAN single point (9 atoms, 637 k-points): 35 s on 4 vCPUs (AMD EPYC).", "Together these used 14 vCPU-minutes."]}}